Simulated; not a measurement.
{"formula": "LaRuSi2", "space_group": "P2_1/m", "property": "Bader charges", "method": {"name": "r²SCAN, with Bader's analysis of the density", "program": "our DFT code", "known_error": "In our tests on over 100 crystals, our DFT code's and VASP's mean charges of an element differed by 0.01 e in the median, and by about 0.3 e at most, in perchlorates, where our DFT code's match a calculation with all the electrons."}, "notes": ["Sites are numbered by element in the order of the structure's list, and are given only where an element's atoms differ by 0.05 e or more.", "A Bader charge is not an oxidation state: in a salt it's usually smaller, and in an alloy it also counts how the atoms share the space.", "Our own script averages the atoms' charges, and gives any maximum of the density on a bond between two like atoms of a non-metal or metalloid to those atoms.", "Electrons between the atoms, as in an electride, count as an atom's unless the density has a maximum there."], "values": {"mean_charges_e": {"La": 1.48, "Ru": -1.14, "Si": -0.17}, "charges_of_unlike_sites_e": {"Si1": -0.69, "Si2": 0.36}, "mean_basin_volumes_Å3": {"La": 21.3, "Ru": 20.3, "Si": 17.5}}, "structure": {"cell": {"a": 4.54, "b": 4.12, "c": 8.39, "beta": 102.68}, "sites": [["La", "2e", 0.0924, 0.25, 0.2016], ["Ru", "2e", 0.3801, 0.25, 0.6107], ["Si", "2e", 0.4617, 0.25, 0.9077], ["Si", "2e", 0.8295, 0.25, 0.5062]], "relaxed_in": "r²SCAN", "starting_structure": "a calculated one from the Materials Project"}, "ground_state": {"method": "r²SCAN", "program": "our DFT code", "energy_above_hull_meV_per_atom": 0, "magnetic_order": "none"}, "run_times": {"this_property": ["Our DFT code, r²SCAN single point with Bader charges (8 atoms, 594 k-points): 8 s on 16 vCPUs (AMD EPYC)."]}}